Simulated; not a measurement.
{"formula": "NaAg2GaF6", "space_group": "P2_1/c", "property": "electric field gradients and quadrupole couplings", "method": {"name": "r²SCAN", "program": "dft", "known_error": "In our tests on 74 crystals, 83 quadrupole couplings of various elements lay typically 10% from the measured ones, and within 25% four times in five, though small ones can be far off."}, "notes": ["The gradients are for atoms at rest. Vzz is the tensor's principal value of largest size. A coupling is the size of eQVzz/h, for the isotope's tabulated quadrupole moment Q (Stone, IAEA, INDC(NDS)-0833, 2021). A site's number counts its element's sites in the structure's order.", "The remaining notes are on the crystal's structure and ground state.", "r²SCAN puts Cu's and Ag's filled d levels too high, so such a compound's gap is typically 1 to 2 eV too narrow, and can close."], "caution": "Some of these results are doubtful; see the notes after them.", "structure": {"cell": {"a": 5.654, "b": 5.72, "c": 9.793, "beta": 125.35}, "sites": [["Na", "2a", 0, 0, 0], ["Ag", "4e", 0.2376, 0.0395, 0.7487], ["Ga", "2d", 0.5, 0, 0.5], ["F", "4e", 0.1905, 0.1925, 0.4558], ["F", "4e", 0.2614, 0.7331, 0.4468], ["F", "4e", 0.3647, 0.0289, 0.2726]], "relaxed_in": "r²SCAN", "starting_structure": "a calculated one from the Alexandria database"}, "values": {"sites": {"Na": {"Vzz_1e21_V_per_m2": 0.2, "asymmetry": 0.89, "isotope": "23Na", "quadrupole_coupling_size_MHz": 0.506, "highest_NQR_line_MHz": 0.285}, "Ag": {"Vzz_1e21_V_per_m2": -2.81, "asymmetry": 0.17}, "Ga": {"Vzz_1e21_V_per_m2": -0.35, "asymmetry": 0.73, "Vzz_axis": "at 18° to its shortest bond (to F)", "isotope": "69Ga", "quadrupole_coupling_size_MHz": 1.44, "highest_NQR_line_MHz": 0.783}, "F1": {"Vzz_1e21_V_per_m2": 6.92, "asymmetry": 0.11}, "F2": {"Vzz_1e21_V_per_m2": 7.3, "asymmetry": 0.14}, "F3": {"Vzz_1e21_V_per_m2": 6.9, "asymmetry": 0.41}}}, "ground_state": {"method": "r²SCAN", "program": "dft", "energy_above_hull_meV_per_atom": 0, "magnetic_order": "none"}, "notes_on_the_results": {"notes": ["By Löwdin's projections, Ga's p orbital along the axis of Vzz holds 0.39 electrons, and the two across it 0.39 each on average. These counts move charge from anions to cations, so they compare only between sites with like neighbours, and to about 0.03 electron. In our tests an imbalance of under 0.2 electron followed the gradient poorly.", "Where the asymmetry is near 1, Vzz's sign and axis say little."]}, "run_times": {"this_property": ["r²SCAN single point with electric field gradients (20 atoms, 150 k-points): 12 s on 16 vCPUs (Intel Xeon).", "r²SCAN single point (20 atoms, 150 k-points): 15 s on 16 vCPUs (Intel Xeon).", "Together these used 7.2 vCPU-minutes."]}}